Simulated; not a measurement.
{"formula": "LuCo3", "space_group": "R-3m", "property": "formation and cohesive energy", "units": {"formation energy": "eV per atom", "cohesive energy": "eV per atom"}, "notes": ["These energies are for 0 K, without zero-point motion, and without spin–orbit coupling unless their method names it.", "The starting structure is a calculated one from the Materials Project, with 12 atoms in the primitive cell.", "Each ground state has the lowest of a few collinear magnetic orders, which needn't be the real crystal's.", "A method without structure_from relaxed the crystal itself. Its time sums all of its runs on this crystal, with any search of magnetic orders. A method with structure_from starts from that ground state, whose runs its time leaves out, and so does one with relaxed_again_from, which then relaxes the crystal by its own method. Runs on elements and free atoms, which many crystals share, are mostly left out too. Machines differ, so like runs' times can differ severalfold. K-points are counted before symmetry."], "calculated": {"learned potentials": [{"method": "MACE-MPA-0 (a learned potential that was trained on PBE), at its own relaxed structure and not DFT's", "program": "UPET 0.3.1; MACE 0.3.16; ASE 3.30", "values": {"formation energy": -0.24}, "vCPU_hours": 0.71, "longest_run": "The learned potentials MACE-MPA-0, PET-MAD, PET-OMat and PET-OMATPES, relaxation in each (38 atoms): 68 s on 4 vCPUs (AMD EPYC)", "time_is_shared_with": ["PET-OMATPES", "PET-OMat"]}, {"method": "PET-OMat (a learned potential that was trained on PBE), at its own relaxed structure and not DFT's", "program": "UPET 0.3.1; MACE 0.3.16; ASE 3.30", "values": {"formation energy": -0.234}, "vCPU_hours": 0.71, "longest_run": "The learned potentials MACE-MPA-0, PET-MAD, PET-OMat and PET-OMATPES, relaxation in each (38 atoms): 68 s on 4 vCPUs (AMD EPYC)", "time_is_shared_with": ["PET-OMATPES", "MACE-MPA-0"]}, {"method": "PET-OMATPES (a learned potential that was trained on r²SCAN), at its own relaxed structure and not DFT's", "program": "UPET 0.3.1; MACE 0.3.16; ASE 3.30", "notes": ["In our tests against r²SCAN, PET-OMATPES's formation energies were typically 0.1 eV too low for each Co (with a scatter of 0.1)."], "values": {"formation energy": -0.204}, "vCPU_hours": 0.71, "longest_run": "The learned potentials MACE-MPA-0, PET-MAD, PET-OMat and PET-OMATPES, relaxation in each (38 atoms): 68 s on 4 vCPUs (AMD EPYC)", "time_is_shared_with": ["PET-OMat", "MACE-MPA-0"]}], "the local density approximation": [{"method": "LDA", "program": "our DFT code", "notes": ["Its PAW files were made for PBE, and in tests two programs' LDA formation energies typically differed by 0.01 eV per atom, and by 0.02 in oxides."], "values": {"formation energy": -0.259}, "magnetic_order": "ferromagnetic", "vCPU_hours": 2.9, "longest_run": "Our DFT code, LDA single point (12 atoms, 256 k-points, spin-polarised, light settings): 2.8 min on 4 vCPUs (Intel Xeon)"}], "GGAs": [{"method": "AM05", "program": "VASP 6.6.1", "values": {"formation energy": -0.199}, "magnetic_order": "ferromagnetic"}, {"method": "BLYP", "program": "our DFT code", "values": {"formation energy": -0.259}, "magnetic_order": "ferromagnetic", "vCPU_hours": 11, "longest_run": "Our DFT code, BLYP single point, with its SCF unconverged (12 atoms, 196 k-points, spin-polarised, light settings): 14 min on 4 vCPUs (Intel Xeon)"}, {"method": "PBE", "program": "VASP 6.6.1", "values": {"formation energy": -0.212}, "magnetic_order": "ferromagnetic"}, {"method": "PBE", "program": "our DFT code", "values": {"formation energy": -0.215}, "magnetic_order": "ferromagnetic", "vCPU_hours": 9.4, "longest_run": "Our DFT code, PBE single point, with its SCF unconverged (12 atoms, 196 k-points, spin-polarised, light settings): 10 min on 4 vCPUs (Intel Xeon)"}, {"method": "PBEsol", "program": "our DFT code", "values": {"formation energy": -0.221}, "magnetic_order": "ferromagnetic", "vCPU_hours": 10, "longest_run": "Our DFT code, PBEsol single point, with its SCF unconverged (12 atoms, 242 k-points, spin-polarised, light settings): 19 min on 4 vCPUs (Intel Xeon)"}, {"method": "PBEsol", "program": "VASP 6.6.1", "values": {"formation energy": -0.216}, "magnetic_order": "ferromagnetic"}, {"method": "revPBE", "program": "our DFT code", "values": {"formation energy": -0.204}, "magnetic_order": "ferromagnetic", "vCPU_hours": 11, "longest_run": "Our DFT code, revPBE single point, with its SCF unconverged (24 atoms, 98 k-points, spin-polarised, light settings): 9.7 min on 4 vCPUs (Intel Xeon)"}, {"method": "RPBE", "program": "our DFT code", "values": {"formation energy": -0.201}, "magnetic_order": "ferromagnetic", "vCPU_hours": 13, "longest_run": "Our DFT code, RPBE single point, with its SCF unconverged (12 atoms, 196 k-points, spin-polarised, light settings): 18 min on 4 vCPUs (Intel Xeon)"}], "GGAs with dispersion forces": [{"method": "BEEF-vdW", "program": "VASP 6.6.1", "values": {"formation energy": -0.202}, "magnetic_order": "ferromagnetic"}, {"method": "optB86b-vdW", "program": "VASP 6.6.1", "values": {"formation energy": -0.23}, "magnetic_order": "ferromagnetic"}, {"method": "optB88-vdW", "program": "VASP 6.6.1", "values": {"formation energy": -0.25}, "magnetic_order": "ferromagnetic"}, {"method": "PBE+D3", "program": "our DFT code", "values": {"formation energy": -0.225}, "magnetic_order": "ferromagnetic", "vCPU_hours": 7.9, "longest_run": "Our DFT code, PBE+D3 single point, with its SCF unconverged (12 atoms, 196 k-points, spin-polarised, light settings): 8.5 min on 4 vCPUs (Intel Xeon)"}, {"method": "rev-vdW-DF2", "program": "VASP 6.6.1", "values": {"formation energy": -0.231}, "magnetic_order": "ferromagnetic"}, {"method": "revPBE+D3", "program": "our DFT code", "values": {"formation energy": -0.215}, "magnetic_order": "ferromagnetic", "vCPU_hours": 10, "longest_run": "Our DFT code, revPBE+D3 single point, with its SCF unconverged (12 atoms, 196 k-points, spin-polarised, light settings): 14 min on 4 vCPUs (Intel Xeon)"}, {"method": "rVV10", "program": "VASP 6.6.1", "values": {"formation energy": -0.228}, "magnetic_order": "ferromagnetic"}, {"method": "vdW-DF-cx", "program": "VASP 6.6.1", "values": {"formation energy": -0.224}, "magnetic_order": "ferromagnetic"}, {"method": "vdW-DF2", "program": "VASP 6.6.1", "values": {"formation energy": -0.258}, "magnetic_order": "ferromagnetic"}, {"method": "vdW-DF3-opt2", "program": "VASP 6.6.1", "values": {"formation energy": -0.232}, "magnetic_order": "ferromagnetic"}, {"method": "BEEF-vdW, with its ensemble's spread", "program": "VASP 6.6.1", "relaxed_again_from": "r²SCAN", "magnetic_order_of_its_ground_state": "ferromagnetic", "uncertainty_of_the_calculation": {"formation energy": 0.05}, "values": {"formation energy": -0.202}}], "meta-GGAs": [{"method": "LAK", "program": "VASP 6.6.1", "values": {"formation energy": -0.102}, "magnetic_order": "ferromagnetic", "notes_on_the_results": {"notes": ["Its formation energy is from hcp Lu (space group P6_3/mmc, ferromagnetic in LAK, unlike the real metal) and ferromagnetic fcc Co (space group Fm-3m; LAK puts this form 66 meV per atom lower than hcp Co)."]}}, {"method": "MS2", "program": "VASP 6.6.1", "notes": ["In our tests on magnetic metals, MS2's runs in VASP on one structure settled in states up to 0.17 eV per atom apart."], "values": {"formation energy": -0.138}, "magnetic_order": "antiferromagnetic, undecided", "notes_on_the_results": {"notes": ["Its formation energy is from hcp Lu (space group P6_3/mmc) and ferromagnetic fcc Co (space group Fm-3m, not its usual form)."]}}, {"method": "r²SCAN", "program": "our DFT code", "values": {"formation energy": -0.159, "cohesive energy": 4.79}, "magnetic_order": "ferromagnetic", "vCPU_hours": 8.1, "longest_run": "Our DFT code, r²SCAN single point (12 atoms, 196 k-points, spin-polarised, light settings): 7.9 min on 16 vCPUs (Intel Xeon)", "notes_on_the_results": {"notes": ["Its formation energy is from hcp Lu (space group P6_3/mmc, ferromagnetic in r²SCAN, unlike the real metal; the moments lower it by about 25 meV per atom) and ferromagnetic fcc Co (space group Fm-3m, lower in r²SCAN than its usual form)."]}}, {"method": "r²SCAN", "program": "VASP 6.6.1", "values": {"formation energy": -0.151, "cohesive energy": 4.75}, "magnetic_order": "ferromagnetic", "notes_on_the_results": {"notes": ["Its formation energy is from hcp Lu (space group P6_3/mmc, ferromagnetic in r²SCAN, unlike the real metal; the moments lower it by about 25 meV per atom) and ferromagnetic fcc Co (space group Fm-3m, lower in r²SCAN than its usual form)."]}}, {"method": "r²SCAN", "program": "ABINIT 10.8.3", "values": {"formation energy": -0.152}, "magnetic_order": "ferromagnetic, undecided", "notes_on_the_results": {"notes": ["Its formation energy is from hcp Lu (space group P6_3/mmc) and ferromagnetic fcc Co (space group Fm-3m, lower in r²SCAN than its usual form)."]}}, {"method": "r²SCAN+D3", "program": "our DFT code", "values": {"formation energy": -0.165}, "magnetic_order": "ferromagnetic", "vCPU_hours": 6.5, "longest_run": "Our DFT code, r²SCAN+D3 single point (12 atoms, 196 k-points, spin-polarised, light settings): 8.5 min on 4 vCPUs (Intel Xeon)", "notes_on_the_results": {"notes": ["Its formation energy is from hcp Lu (space group P6_3/mmc, ferromagnetic in r²SCAN+D3, unlike the real metal; the moments lower it by about 25 meV per atom) and ferromagnetic fcc Co (space group Fm-3m; r²SCAN+D3 puts this form 24 meV per atom lower than hcp Co)."]}}, {"method": "r²SCAN+D4", "program": "our DFT code", "values": {"formation energy": -0.151}, "magnetic_order": "ferromagnetic", "vCPU_hours": 6.1, "longest_run": "Our DFT code, r²SCAN+D4 relaxation (12 atoms, 256 k-points, spin-polarised, 9 steps): 3.2 min on 16 vCPUs (Intel Xeon)", "notes_on_the_results": {"notes": ["Its formation energy is from hcp Lu (space group P6_3/mmc, ferromagnetic in r²SCAN+D4, unlike the real metal; the moments lower it by about 25 meV per atom) and ferromagnetic fcc Co (space group Fm-3m; r²SCAN+D4 puts this form 26 meV per atom lower than hcp Co)."]}}, {"method": "r²SCAN+rVV10", "program": "our DFT code", "values": {"formation energy": -0.163, "cohesive energy": 5.05}, "magnetic_order": "ferromagnetic", "vCPU_hours": 7.5, "longest_run": "Our DFT code, r²SCAN+rVV10 single point (12 atoms, 196 k-points, spin-polarised, light settings): 6.8 min on 4 vCPUs (Intel Xeon)", "notes_on_the_results": {"notes": ["Its formation energy is from hcp Lu (space group P6_3/mmc, ferromagnetic in r²SCAN+rVV10, unlike the real metal; the moments lower it by about 25 meV per atom) and ferromagnetic fcc Co (space group Fm-3m, lower in r²SCAN+rVV10 than its usual form)."]}}], "hybrid functionals": [{"method": "B3LYP", "program": "our DFT code", "values": {"formation energy": -0.164}, "magnetic_order": "ferromagnetic", "vCPU_hours": 93, "longest_run": "Our DFT code, B3LYP relaxation (24 atoms, 49 k-points, spin-polarised, 8 steps): 67 min on 32 vCPUs (AMD EPYC)", "notes_on_the_results": {"notes": ["Its formation energy is from hcp Lu (space group P6_3/mmc, ferromagnetic in the lowest state that our search found in B3LYP, unlike the real metal) and ferromagnetic fcc Co (space group Fm-3m; B3LYP puts this form 191 meV per atom lower than hcp Co)."]}}, {"method": "HSE06", "program": "our DFT code", "values": {"formation energy": -0.096}, "magnetic_order": "ferromagnetic", "vCPU_hours": 42, "longest_run": "Our DFT code, HSE06 relaxation (24 atoms, 49 k-points, spin-polarised, 7 steps): 31 min on 32 vCPUs (AMD EPYC)", "notes_on_the_results": {"notes": ["Its formation energy is from hcp Lu (space group P6_3/mmc, ferromagnetic in the lowest state that our search found in HSE06, unlike the real metal; the moments lower it by about 45 meV per atom) and ferromagnetic fcc Co (space group Fm-3m; HSE06 puts this form 146 meV per atom lower than hcp Co)."]}}, {"method": "HSE06+D3", "program": "our DFT code", "values": {"formation energy": -0.13}, "magnetic_order": "ferromagnetic", "vCPU_hours": 58, "longest_run": "Our DFT code, HSE06+D3 relaxation (24 atoms, 49 k-points, spin-polarised, 6 steps): 48 min on 32 vCPUs (Intel Xeon)", "notes_on_the_results": {"notes": ["Its formation energy is from hcp Lu (space group P6_3/mmc, ferromagnetic in the lowest state that our search found in HSE06+D3, unlike the real metal; the moments lower it by about 45 meV per atom) and ferromagnetic fcc Co (space group Fm-3m; HSE06+D3 puts this form 180 meV per atom lower than hcp Co)."]}}, {"method": "HSEsol", "program": "our DFT code", "values": {"formation energy": -0.099}, "magnetic_order": "ferromagnetic", "vCPU_hours": 62, "longest_run": "Our DFT code, HSEsol relaxation (24 atoms, 49 k-points, spin-polarised, 7 steps): 52 min on 32 vCPUs (Intel Xeon)", "notes_on_the_results": {"notes": ["Its formation energy is from hcp Lu (space group P6_3/mmc, ferromagnetic in the lowest state that our search found in HSEsol, unlike the real metal) and ferromagnetic fcc Co (space group Fm-3m; HSEsol puts this form 172 meV per atom lower than hcp Co)."]}}, {"method": "PBE0", "program": "our DFT code", "values": {"formation energy": -0.105}, "magnetic_order": "ferromagnetic", "vCPU_hours": 102, "longest_run": "Our DFT code, PBE0 single point (24 atoms, 49 k-points, spin-polarised): 67 min on 32 vCPUs (Intel Xeon)", "notes_on_the_results": {"notes": ["Its formation energy is from hcp Lu (space group P6_3/mmc, ferromagnetic in the lowest state that our search found in PBE0, unlike the real metal) and ferromagnetic fcc Co (space group Fm-3m; PBE0 puts this form 130 meV per atom lower than hcp Co)."]}}, {"method": "r²SCAN0", "program": "our DFT code", "values": {"formation energy": -0.166}, "magnetic_order": "ferromagnetic", "vCPU_hours": 92, "longest_run": "Our DFT code, r²SCAN0 relaxation (12 atoms, 98 k-points, spin-polarised, 9 steps): 52 min on 32 vCPUs (Intel Xeon)", "notes_on_the_results": {"notes": ["Its formation energy is from hcp Lu (space group P6_3/mmc, ferromagnetic in the lowest state that our search found in r²SCAN0, unlike the real metal) and hcp Co (space group P6_3/mmc, antiferromagnetic in the lowest state that our search found in r²SCAN0, unlike the real metal)."]}}, {"method": "r²SCANh", "program": "our DFT code", "values": {"formation energy": -0.108}, "magnetic_order": "ferromagnetic", "vCPU_hours": 82, "longest_run": "Our DFT code, r²SCANh relaxation (24 atoms, 49 k-points, spin-polarised, 6 steps): 62 min on 32 vCPUs (Intel Xeon)", "notes_on_the_results": {"notes": ["Its formation energy is from hcp Lu (space group P6_3/mmc, ferromagnetic in the lowest state that our search found in r²SCANh, unlike the real metal) and ferromagnetic fcc Co (space group Fm-3m; r²SCANh puts this form 136 meV per atom lower than hcp Co)."]}}], "the RPA": [{"method": "RPA", "program": "VASP 6.6.1", "structure_from": "r²SCAN", "magnetic_order_of_its_ground_state": "ferromagnetic", "qualified_as": {"formation energy": "from ferromagnetic hcp Co"}, "uncertainty_of_the_calculation": {"formation energy": 0.12, "cohesive energy": 0.47}, "notes": ["In our two tests on magnetic alloys the RPA was no surer than r²SCAN.", "The RPA's orbitals, r²SCAN's and not PBEsol's, were chosen here partly because they matched measured energies and volumes slightly better, in tests that may have included this crystal."], "values": {"formation energy": -0.16, "cohesive energy": 4.34}}]}, "without_a_value": [{"methods": ["PBE+U in our DFT code"], "why": "Our set-up doesn't run it: PBE+U's Hubbard U and elements' energies were fitted to oxides, and don't hold in an alloy."}, {"methods": ["SCAN in VASP"], "why": "Our set-up doesn't run it."}, {"methods": ["revTPSS in VASP"], "why": "Our set-up doesn't run it."}, {"methods": ["r²SCAN-L in VASP"], "why": "Our set-up doesn't run it."}, {"methods": ["OFR2 in VASP"], "why": "It gave no result. The electrons did not reach self-consistency."}, {"methods": ["AFQMC on cohesion, on r²SCAN in our DFT code"], "why": "Our set-up doesn't run it: This set-up of AFQMC has no energy for a free atom of Lu."}, {"methods": ["diffusion Monte Carlo on cohesion, on r²SCAN in our DFT code"], "why": "Our set-up doesn't run it: This tool has no energy for a free atom of Lu."}]}